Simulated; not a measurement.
{"formula": "Ir2AgZn9", "space_group": "P4/mmm", "property": "Mössbauer parameters", "of": {"nucleus": "193Ir"}, "method": {"name": "r²SCAN", "program": "dft", "known_error": "These runs use's own PAW data, which differ from the ground state's."}, "notes": ["Spin–orbit coupling is left out, which can move the gradients at and beside Ir. In our tests it moved some heavy elements' by next to nothing, and Bi's in Bi₂Se₃ by over half."], "caution": "Some of these results are doubtful; see the notes after them.", "values": {"sites": {"Ir": {"isomer_shift_mm_per_s": -0.79, "quadrupole_splitting_mm_per_s": -0.19}}}, "structure": {"cell": {"a": 3.83, "c": 11.438}, "sites": [["Ir", "2g", 0, 0, 0.3398], ["Ag", "1a", 0, 0, 0], ["Zn", "1c", 0.5, 0.5, 0], ["Zn", "2e", 0, 0.5, 0.5], ["Zn", "2h", 0.5, 0.5, 0.3362], ["Zn", "4i", 0, 0.5, 0.1765]], "relaxed_in": "r²SCAN", "starting_structure": "a calculated one from the Alexandria database"}, "ground_state": {"method": "r²SCAN", "program": "dft", "energy_above_hull_meV_per_atom": 51, "magnetic_order": "none"}, "notes_on_the_results": {"notes": ["The parameters are for atoms at rest. Velocities are for the γ ray of 73 keV. The splitting has the sign of eQVzz, for the ground level's tabulated quadrupole moment Q of +751 mb (Stone, IAEA, INDC(NDS)-0833, 2021).", "At Ir, a coarser mesh of k-points changes the quadrupole splitting by 0.08 mm/s.", "So its gradient, in 10²¹ V/m², isn't given as a value: Vzz = −1.21 along c and η = 0.", "By Löwdin's projections in the DFT code, Ir's d orbitals hold 8.66 electrons, and dxy + dx²−y² − (dxz + dyz)/2 − dz² is +0.02, with z along the axis of Vzz. These counts move charge from anions to cations, so they compare only between sites with like neighbours, and to about 0.03 electron. A positive imbalance makes Vzz more positive, but uneven p orbitals, which aren't counted, often outweigh it.", "The isomer shift is against Ir metal, from the density at the nucleus by a straight line that is fitted to the measured shifts of 7 sites. So few sites make the known error itself unsure, and five of them are complex ions, which we calculated in salts of our own choice."]}, "run_times": {"this_property": ["r²SCAN single point with electric field gradients (12 atoms, 1,152 k-points): 30 s on 4 vCPUs (Intel Xeon).", "r²SCAN single point with electric field gradients on a coarser k-mesh as a check (12 atoms, 486 k-points): 11 s on 4 vCPUs (Intel Xeon).", "r²SCAN single point (12 atoms, 486 k-points): 40 s on 4 vCPUs (AMD EPYC).", "Together these used 5.4 vCPU-minutes."]}}